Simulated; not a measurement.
{"formula": "Cu2ZrSe2S", "space_group": "C2/m", "property": "Seebeck coefficient against doping and temperature", "of": {"carriers": "electrons"}, "method": {"name": "Boltzmann equation at a constant relaxation time, on HSE06's bands with spin–orbit coupling, as our own script fitted them to its levels and r²SCAN's", "program": "The DFT code and BoltzTraP2 26.3.1", "known_error": "In our tests on 16 doped crystals with gaps under 1 eV in r²SCAN, it missed 66 measured coefficients by 20 μV/K in the median, and nine in ten by under 70."}, "notes": ["BoltzTraP2 interpolated the bands from 277 k-points that symmetry leaves distinct, and misses further points near the edges by about 3 meV.", "Each mass is that of one parabolic band with as many electrons and the same conductivity or Seebeck coefficient.", "The values without an axis are for grains of all orientations side by side. In so low a symmetry the axes are the conductivity's principal ones, which are found anew at each doping and temperature.", "While one sign of carrier conducts, the coefficient depends on how the relaxation time changes with energy, and not on its length. The second set of values has scattering in proportion to the density of states, which in doped crystals missed measurements by more, nearly always falling short, and sometimes had the wrong sign.", "Doping only moves the Fermi level in the static crystal's bands, which is crude at 10²¹ per cm³. Phonon drag and polarons are left out, and whether the crystal can be so doped or so heated isn't calculated.", "The remaining notes are on the crystal's structure and ground state.", "r²SCAN puts Cu's and Ag's filled d levels too high, so such a compound's gap is typically 0.6 to 1.1 eV too narrow, and can close."], "caution": "Some of these results are doubtful; see the notes after them.", "structure": {"cell": {"a": 18.924, "b": 3.849, "c": 6.81, "beta": 96.5}, "sites": [["Cu", "4i", 0.0419, 0, 0.1677], ["Cu", "4i", 0.2906, 0, 0.5628], ["Zr", "4i", 0.3558, 0, 0.9564], ["Se", "4i", 0.2459, 0, 0.2183], ["Se", "4i", 0.4182, 0, 0.6383], ["S", "4i", 0.083, 0, 0.8566]], "relaxed_in": "r²SCAN", "starting_structure": "a calculated one from the Open Quantum Materials Database"}, "values": {"net_doping_per_cm3": [1e+18, 1e+19, 1e+20, 1e+21], "seebeck_coefficient_microvolt_per_K": {"300 K": [-499, -303, -131, -21], "600 K": [-596, -398, -210, -43], "900 K": [-628, -444, -250, -66]}, "seebeck_coefficient_with_scattering_by_density_of_states_microvolt_per_K": {"300 K": [-445, -251, -84, -25], "600 K": [-536, -339, -154, -40], "900 K": [-576, -393, -203, -50]}, "seebeck_coefficient_by_axis_microvolt_per_K": {"best conducting": {"300 K": [-500, -305, -135, -29], "600 K": [-604, -407, -219, -52], "900 K": [-640, -455, -260, -72]}, "second": {"300 K": [-498, -302, -128, 12], "600 K": [-582, -385, -193, -9], "900 K": [-608, -422, -225, -40]}, "third": {"300 K": [-489, -293, -115, 6], "600 K": [-566, -368, -176, -7], "900 K": [-579, -410, -216, -57]}}, "conductivity_over_relaxation_time_1e18_per_ohm_m_s": {"300 K": [0.035, 0.35, 3.4, 27], "600 K": [0.033, 0.33, 3.3, 25], "900 K": [0.031, 0.31, 3.0, 23]}, "conductivity_over_relaxation_time_by_axis_1e18_per_ohm_m_s": {"best conducting": {"300 K": [0.068, 0.68, 6.7, 64], "600 K": [0.067, 0.67, 6.7, 60], "900 K": [0.066, 0.65, 6.4, 55]}, "second": {"300 K": [0.026, 0.26, 2.6, 13], "600 K": [0.024, 0.24, 2.3, 11], "900 K": [0.02, 0.2, 1.9, 10]}, "third": {"300 K": [0.011, 0.11, 0.99, 3.6], "600 K": [0.0088, 0.087, 0.79, 3.3], "900 K": [0.0071, 0.068, 0.63, 3.2]}}, "undoped_seebeck_coefficient_microvolt_per_K": {"600 K": 83, "900 K": 20}, "undoped_seebeck_coefficient_with_scattering_by_density_of_states_microvolt_per_K": {"600 K": 252, "900 K": 38}, "undoped_seebeck_coefficient_by_axis_microvolt_per_K": {"best conducting": {"600 K": 76, "900 K": -25}, "second": {"600 K": -33, "900 K": 38}, "third": {"600 K": 316, "900 K": 253}}, "undoped_conductivity_over_relaxation_time_1e18_per_ohm_m_s": {"600 K": 6.9e-05, "900 K": 0.0055}, "undoped_conductivity_over_relaxation_time_by_axis_1e18_per_ohm_m_s": {"best conducting": {"600 K": 0.00014, "900 K": 0.011}, "second": {"600 K": 4.2e-05, "900 K": 0.0034}, "third": {"600 K": 2.5e-05, "900 K": 0.0019}}, "undoped_carriers_of_each_sign_per_cm3": {"600 K": 960000000000000.0, "900 K": 8.8e+16}, "fermi_level_above_the_conduction_band_bottom_eV": {"300 K": [-0.08, -0.02, 0.07, 0.29], "600 K": [-0.23, -0.11, 0.03, 0.28], "900 K": [-0.39, -0.21, -0.02, 0.27]}, "conductivity_mass_in_electron_masses": {"300 K": [0.8, 0.8, 0.82, 1.0], "600 K": [0.85, 0.85, 0.86, 1.1], "900 K": [0.92, 0.92, 0.94, 1.2]}, "seebeck_mass_in_electron_masses": {"300 K": [1.0, 1.0, 1.1, 0.69], "600 K": [1.1, 1.1, 1.1, 0.72], "900 K": [1.1, 1.1, 1.0, 0.76]}, "highest_power_factor_over_relaxation_time_1e10_W_per_m_K2_s": {"300 K": 6.5, "600 K": 16, "900 K": 22}, "doping_at_that_power_factor_per_cm3": {"300 K": 3e+20, "600 K": 2e+20, "900 K": 3e+20}, "seebeck_coefficient_at_that_power_factor_microvolt_per_K": {"300 K": -80, "600 K": -148, "900 K": -172}, "with_a_coefficient_of_at_least_100_microvolt_per_K": {"highest_power_factor_over_relaxation_time_1e10_W_per_m_K2_s": {"300 K": 6.2}, "doping_at_that_power_factor_per_cm3": {"300 K": 2e+20}, "seebeck_coefficient_at_that_power_factor_microvolt_per_K": {"300 K": -100}}, "gap_of_these_bands_eV": 1.15}, "ground_state": {"method": "r²SCAN", "program": "dft", "energy_above_hull_meV_per_atom": 0, "magnetic_order": "none"}, "notes_on_the_results": {"notes": ["The bands are r²SCAN's, corrected by a fit to HSE06's own levels at 51 k-points. Near the edges the fit misses a point that is left out of it by about 12 meV, on average.", "The bands have a gap of 1.15 eV, against a gap of 0.62 eV in r²SCAN with spin–orbit coupling.", "Within 0.3 eV of their bottom, the conduction bands have minima at the zone-boundary point k = (0, 0, 0.5) (one valley). Here k is in the reciprocal axes of the conventional cell. Near the valence band's top the fit misses one of HSE06's own levels by 55 meV. Valleys with a barrier of under 15 meV between them count as one.", "The undoped crystal's own electrons and holes change the coefficient by 10 μV/K or more up to 10¹⁸ per cm³ at 900 K, and the second set's often at heavier doping and lower temperature too. Those values hang on the gap, and on giving electrons and holes the same relaxation time.", "The undoped values hang on the gap, and the coefficient above all on the assumption that electrons and holes have the same relaxation time. At 600 and 900 K they hold only for a perfect crystal, since a real one's defects can outnumber so few carriers. At 600 K the coefficient can be tens of μV/K off, since the sums count no state over 18 kT from the Fermi level. At 300 K the gap is too wide for the sums to give them.", "The highest power factor is sought among the dopings of 10¹⁷ to 10²¹ per cm³ that give the coefficient the carriers' own sign, and leave the Fermi level within 0.5 eV of the gap. At 300 K its coefficient is under 100 μV/K in size, so the carriers' own conduction of heat would leave a poor thermoelectric."]}, "run_times": {"this_property": ["r²SCAN+SOC single point with band energies, 7 runs (12 atoms, 100 k-points): from 12 s (bands at 9 k-points) to 43 s (bands at 79 k-points) on 16 vCPUs, summing to 3.3 min.", "Gaussian-process model of a hybrid's correction to the bands, 4 runs: 2 s each on 4 vCPUs (Intel Xeon), summing to 8 s.", "HSE06+SOC single point with band energies, 6 runs (12 atoms, 25 k-points, light settings): from 58 s to 2.0 min (both of those: bands at 6 k-points) on 32 vCPUs, summing to 7.4 min.", "BoltzTraP2, band interpolation and Boltzmann transport (12 atoms, 10 bands, 277 irreducible k-points): 4 s on 4 vCPUs (Intel Xeon).", "BoltzTraP2, band interpolation and search for valleys (12 atoms, 10 bands, 277 irreducible k-points): 3 s on 4 vCPUs (Intel Xeon).", "Together these used 4.9 vCPU-hours."]}}